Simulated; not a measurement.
{"formula": "Rb2Ni2PuS4", "space_group": "C2/m", "property": "Bader charges", "method": {"name": "r²SCAN, with Bader's analysis of the density", "program": "our DFT code", "known_error": "In our tests on over 100 crystals, our DFT code's and VASP's mean charges of an element differed by 0.01 e in the median, and by about 0.3 e at most, in perchlorates, where our DFT code's match a calculation with all the electrons."}, "notes": ["Sites are numbered by element in the order of the structure's list, and are given only where an element's atoms differ by 0.05 e or more.", "A Bader charge is not an oxidation state: in a salt it's usually smaller, and in an alloy it also counts how the atoms share the space.", "Our own script averages the atoms' charges, and gives any maximum of the density on a bond between two like atoms of a non-metal or metalloid to those atoms.", "Electrons between the atoms, as in an electride, count as an atom's unless the density has a maximum there.", "The values leave out spin–orbit coupling.", "The remaining notes are on the crystal's structure and ground state.", "A partly filled 5f shell has several states in r²SCAN, and a calculation can end in one that is up to 0.1 eV per atom above the lowest, with another gap and another ranking of the magnetic orders. In our tests, r²SCAN's volumes for metals with moments on plutonium ran from 6% too small to 10% too large.", "The ground state's moments on plutonium are the spins alone, without the orbital moments that spin–orbit coupling brings. The real moments on plutonium, and their order, may be quite different, and in many such metals they vanish.", "DFT can miss strong correlation in the 5f bands of plutonium, so the real states at the Fermi level may be quite different.", "r²SCAN can give a metal moments that are too large, or that the real one lacks, and can choose the wrong order."], "caution": "The crystal's structure or ground state is in some doubt; see the notes after the results.", "structure": {"cell": {"a": 14.525, "b": 3.948, "c": 7.793, "beta": 109.54}, "sites": [["Rb", "4i", 0.1338, 0, 0.5543], ["Ni", "4i", 0.3154, 0, 0.0135], ["Pu", "2a", 0, 0, 0], ["S", "4i", 0.2002, 0, 0.1536], ["S", "4i", 0.472, 0, 0.2222]], "relaxed_in": "r²SCAN", "starting_structure": "a calculated one from the Alexandria database"}, "values": {"mean_charges_e": {"Rb": 0.8, "Ni": 0.54, "Pu": 1.8, "S": -1.12}, "charges_of_unlike_sites_e": {"S1": -1.06, "S2": -1.19}, "mean_basin_volumes_Å3": {"Rb": 27.1, "Ni": 12.8, "Pu": 19.3, "S": 27.8}}, "ground_state": {"method": "r²SCAN", "program": "our DFT code", "energy_above_hull_meV_per_atom": 36, "magnetic_order": "ferrimagnetic", "kind_of_order_is_decided_in_this_method": false}, "notes_on_the_results": {"notes": ["The remaining notes are on the crystal's structure and ground state.", "The magnetic order is undecided, since the lowest states are too close to rank with confidence.", "Spin–orbit coupling takes the ground state's density of states at the Fermi level from 0.39 to 0.47 per eV per atom."]}, "run_times": {"this_property": ["Our DFT code, r²SCAN single point with Bader charges (9 atoms, 480 k-points, spin-polarised): 55 s on 16 vCPUs (Intel Xeon)."]}}